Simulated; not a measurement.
{"formula": "CdSnSbAs", "space_group": "I2_12_12_1", "property": "electronic permittivity and Born charges", "method": {"name": "HSE06 perturbation theory, with the ions held, on the structure from r²SCAN+rVV10", "program": "dft", "known_error": "In our tests of HSE06 on 19 crystals without moments, the electronic permittivity was typically 2% from the measured one, and at worst 35% too low."}, "notes": ["HSE06, or a U, can also open a gap in a crystal that is really a metal, and an insulator's response then doesn't apply to it.", "The structure's stability wasn't tested in HSE06."], "caution": "Some of these results are doubtful; see the notes after them.", "structure": {"cell": {"a": 6.282, "b": 6.355, "c": 12.459}, "sites": [["Cd", "4c", 0, 0.25, 0.1119], ["Sn", "4c", 0, 0.25, 0.619], ["Sb", "4a", 0.758, 0, 0.25], ["As", "4b", 0.25, 0.9909, 0]], "relaxed_in": "r²SCAN+rVV10", "starting_structure": "a calculated one from the Open Quantum Materials Database"}, "values": {"electronic_permittivity": null, "refractive_index": null, "principal_refractive_indices": null, "birefringence": null, "reflectance_below_the_gap": null, "electronic_polarisability_Å3_per_formula_unit": null, "electronic_permittivity_tensor": null, "born_charges_e": null}, "ground_state": {"method": "r²SCAN+rVV10", "program": "dft", "energy_above_hull_meV_per_atom": 21, "magnetic_order": "none"}, "notes_on_the_results": {"notes": ["The numbers that follow are only as calculated, and are too unsure to count as results. The response to a field didn't converge with the k-points of our usual mesh, and no finer one was run. In HSE06 the least direct gap is under our limit of 0.3 eV, below which the response to a field may not be converged.", "Electronic permittivity ε∞, with the ions held: 16.58 along a, 14.81 along b and 18.62 along c, with a mean of 16.67. Well below the gap and above the vibrations, the mean gives a refractive index of 4.083, and the birefringence is 0.467.", "Born charges in e, as means over directions: Cd +2.75, Sn +1.83 (principal values +1.50, +1.67 and +2.31), Sb −2.08 (principal values −3.50, −1.38 and −1.37), As −2.50 (principal values −3.42, −2.95 and −1.13).", "The crystal has no gap in r²SCAN+rVV10, and a separate run found one of 0.11 eV in HSE06. Band gap in HSE06, with spin–orbit coupling: none, or under 0.05 eV, against 0.11 eV without it.", "Where the gap without exact exchange is narrow or closed, as it is here, HSE06's electronic permittivity can be far off.", "The remaining notes are on the crystal's structure and ground state.", "The ground state's bands, in r²SCAN+rVV10, touch or overlap only slightly, and that functional can close a real gap."]}, "run_times": {"this_property": ["HSE06 single point (8 atoms, 32 k-points): 29 s on 16 vCPUs (AMD EPYC).", "HSE06 DFPT permittivity and Born charges with their ground state (8 atoms, 32 k-points): 32 min on 16 vCPUs (AMD EPYC).", "Together these used 8.7 vCPU-hours."]}}